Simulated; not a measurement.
{"formula": "Sr3Pd2Zn2P4", "space_group": "P-3m1", "property": "plasma frequency and Fermi velocity", "method": {"name": "r²SCAN", "program": "The DFT code and BoltzTraP2 26.3.1", "known_error": "In our tests on 28 metals, its plasma frequencies missed the measured ones by 13% in the median and were mostly too high, most of all in the magnets Fe and FeSn, at 1.7 and 2.6 times the measured."}, "notes": ["BoltzTraP2 interpolated the bands from 716 irreducible k-points. The sums over the Fermi surface are at 300 K, without spin–orbit coupling. The plasma frequency is Drude's, unscreened. All electrons are taken to have one mean free path λ, which isn't calculated. Correlations that make electrons heavier are left out."], "caution": "Some of these results are doubtful; see the notes after them.", "values": {"plasma_frequency_eV": 3.57, "rms_fermi_velocity_1e5_m_per_s": 6.96, "resistivity_times_mean_free_path_1e-16_ohm_m2": 32.1, "lowest_plasma_frequency_eV": 0.18, "highest_plasma_frequency_eV": 4.38, "resistivity_times_mean_free_path_along_best_axis_1e-16_ohm_m2": 21.4, "resistivity_times_mean_free_path_along_worst_axis_1e-16_ohm_m2": null}, "structure": {"cell": {"a": 4.114, "c": 16.04}, "sites": [["Sr", "1a", 0, 0, 0], ["Sr", "2c", 0, 0, 0.2791], ["Pd", "2d", "1/3", "2/3", 0.139], ["Zn", "2d", "1/3", "2/3", 0.557], ["P", "2d", "1/3", "2/3", 0.4012], ["P", "2d", "1/3", "2/3", 0.8592]], "relaxed_in": "r²SCAN", "starting_structure": "a calculated one, made by putting other elements into a structure from the Materials Project or the Crystallography Open Database and relaxing it with the learned potential PET-OMat"}, "ground_state": {"method": "r²SCAN", "program": "dft", "energy_above_hull_meV_per_atom": 1, "magnetic_order": "none"}, "notes_on_the_results": {"notes": ["The plasma frequency is 4.38 eV in the ab plane and 0.18 along c, with a root mean square of 3.57. On their own k-mesh, these sums have 0.22 states per eV and atom at the Fermi level.", "The resistivity times λ is 21.4 × 10⁻¹⁶ Ω m² in the ab plane and 6600 along c, with a harmonic mean of 32.1. A product of over 999 isn't given as a value, since it is only rough, and the k-mesh's noise can make it far too low.", "A plasma frequency under 0.2 eV may be mostly the k-mesh's noise."]}, "run_times": {"this_property": ["r²SCAN single point with band energies (11 atoms, 225 k-points, bands at 42 k-points): 21 s on 4 vCPUs (AMD EPYC).", "r²SCAN single point with band energies, 6 runs (11 atoms, 225 k-points): from 6 s (bands at 101 k-points) to 29 s (bands at 320 k-points) on 16 vCPUs, summing to 1.7 min.", "BoltzTraP2, band interpolation and Boltzmann transport, 4 runs (11 atoms, 6 bands): from 5 s (42 irreducible k-points) to 7 s (716 irreducible k-points) on 4 vCPUs (AMD EPYC), summing to 22 s.", "Together these used 30 vCPU-minutes."]}}